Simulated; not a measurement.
{"formula": "La2Sn5", "space_group": "Cmmm", "property": "a calculation that gave no result", "of": {"calculation": "a core-hole calculation", "settings": {"element": "La"}}, "method": {"name": "a core-hole calculation in r²SCAN, for the crystal as relaxed in r²SCAN", "program": "VASP 6.6.1"}, "caution": "The crystal's structure or ground state is in some doubt; see the notes after the results.", "structure": {"cell": {"a": 4.64, "b": 36.477, "c": 4.716}, "sites": [["La", "4i", 0, 0.2985, 0], ["La", "4i", 0, 0.4326, 0], ["Sn", "2a", 0, 0, 0], ["Sn", "2c", 0.5, 0, 0.5], ["Sn", "4i", 0, 0.1358, 0], ["Sn", "4j", 0, 0.0729, 0.5], ["Sn", "4j", 0, 0.2234, 0.5], ["Sn", "4j", 0, 0.3638, 0.5]], "relaxed_in": "r²SCAN", "starting_structure": "a measured one from the Crystallography Open Database"}, "ground_state": {"method": "r²SCAN", "program": "our DFT code", "energy_above_hull_meV_per_atom": 0, "magnetic_order": "none"}, "notes_on_the_results": {"notes": ["It was stopped before it finished.", "The remaining notes are on the crystal's structure and ground state.", "Learned potentials relaxed some other structures of this formula and put them higher, and DFT didn't calculate them, so one may still be lower."]}, "run_times": {"this_calculation": ["VASP, r²SCAN ground state with its core levels (14 atoms, 432 k-points): 12 min on 16 vCPUs (AMD EPYC).", "VASP, r²SCAN ΔSCF core-level binding energy from a ground state and a core-hole run, unfinished (126 atoms, 15 k-points): 16 h on 16 vCPUs (AMD EPYC).", "Together these used 259 vCPU-hours."]}}